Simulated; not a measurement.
{"series": "A metal's adatom takes a ligand from the terrace and desorbs (the metal and its face: Nb on Nb(110); the atoms of that element that it already has: 0; its other ligands, which are O atoms: 0; the atoms of that element on the cell's terrace: 1)", "what_changes": "the element that it takes", "about": "These values are gathered from the members' own records, and the series may have further members that aren't given here. A pair of members is compared in the methods that have both. The methods disagree on it if two put it in opposite orders, each by more than any stated margin, and it's otherwise too close to tell if one is within that margin. Signs are counted likewise. A percentage is null where the mean size is within the margin. Agreement between methods doesn't show that they're right.", "quantities": [{"quantity": "the barrier to the ligand's uptake, from the lowest earlier minimum, in eV", "methods_and_checks": ["Plane-wave PAW DFT on slabs in the DFT code, with no zero-point terms. A learned potential proposed the structures, r²SCAN+rVV10 converged them, and any other method is a single point on those. This sort of step hasn't been checked against measurements. In a related check of 14 measured bonds of H, O, Cl and I atoms to metals, r²SCAN+rVV10 overbound by a mean 12% (28% in the four with a halogen), where RPBE erred by 5%. RPBE has no dispersion term, so can put a state that dispersion binds, as it does a large adsorbed molecule, far too high. The methods' agreement is therefore also counted without it. Each member's path starts from just one arrangement. So a difference of several tenths of an eV, or as much as a barrier itself, may only reflect the side from which the ligand comes, or a missed path."], "members": [{"member": "F", "note": "Its own record lists a doubt. The barrier counts from before a move of 3.3 Å to the path's start, whose own saddle wasn't located. Its path ends 0.18 eV above the lowest adsorbed product found. ", "r²SCAN+rVV10": 0.52, "rev-vdW-DF2": 0.48, "RPBE": 0.51}, {"member": "Cl", "note": "Its own record lists a doubt. Its saddle is very loose, or another motion's. One of its adsorbed product's ligands still sits in a hollow of the terrace. The barrier's saddle is that of the approach across the terrace, with the new bond's atoms still 4.7 Å apart. The new bond forms over another saddle than the barrier's, which r²SCAN+rVV10 puts at +0.32 eV from the surface before the step.", "r²SCAN+rVV10": 0.37, "rev-vdW-DF2": 0.34, "RPBE": 0.32}, {"member": "Br", "note": "Its own record lists a doubt. Its saddle is very loose, or another motion's. One of its adsorbed product's ligands still sits in a hollow of the terrace. The barrier's saddle is that of the approach across the terrace, with the new bond's atoms still 5.2 Å apart. The new bond forms over another saddle than the barrier's, which r²SCAN+rVV10 puts at +0.27 eV from the surface before the step.", "r²SCAN+rVV10": 0.38, "rev-vdW-DF2": 0.35, "RPBE": 0.33}], "agreement": {"margin": 0.03, "all methods but RPBE": {"on_each_member's_sign": {"agree": 3, "disagree": 0}, "on_each_pair's_order": {"agree": 2, "disagree": 0, "too_close_to_tell": 1}}, "all methods": {"on_each_member's_sign": {"agree": 3, "disagree": 0}, "on_each_pair's_order": {"agree": 2, "disagree": 0, "too_close_to_tell": 1}}, "rev-vdW-DF2 against r²SCAN+rVV10": {"on_each_member's_sign": {"agree": 3, "disagree": 0}, "on_each_pair's_order": {"agree": 2, "disagree": 0, "too_close_to_tell": 1}, "mean_difference": -0.0333, "mean_absolute_difference_as_percent_of_the_mean_size": 7.9, "mean_absolute_difference_in_changes_between_members_as_percent_of_their_mean_size": 6.7}, "RPBE against r²SCAN+rVV10": {"on_each_member's_sign": {"agree": 3, "disagree": 0}, "on_each_pair's_order": {"agree": 2, "disagree": 0, "too_close_to_tell": 1}, "mean_difference": -0.0367, "mean_absolute_difference_as_percent_of_the_mean_size": 8.7, "mean_absolute_difference_in_changes_between_members_as_percent_of_their_mean_size": 26.7}}}, {"quantity": "the reaction energy of the ligand's uptake, to the lowest adsorbed product found, in eV", "methods_and_checks": ["Plane-wave PAW DFT on slabs in the DFT code, with no zero-point terms. A learned potential proposed the structures, r²SCAN+rVV10 converged them, and any other method is a single point on those. This sort of step hasn't been checked against measurements. In a related check of 14 measured bonds of H, O, Cl and I atoms to metals, r²SCAN+rVV10 overbound by a mean 12% (28% in the four with a halogen), where RPBE erred by 5%. RPBE has no dispersion term, so can put a state that dispersion binds, as it does a large adsorbed molecule, far too high. The methods' agreement is therefore also counted without it."], "members": [{"member": "F", "note": "Its own record lists a doubt.", "r²SCAN+rVV10": 0.3, "rev-vdW-DF2": 0.14, "RPBE": 0.05}, {"member": "Cl", "note": "Its own record lists a doubt. One of its adsorbed product's ligands still sits in a hollow of the terrace.", "r²SCAN+rVV10": 0.25, "rev-vdW-DF2": 0.2, "RPBE": 0.23}, {"member": "Br", "note": "Its own record lists a doubt. One of its adsorbed product's ligands still sits in a hollow of the terrace.", "r²SCAN+rVV10": 0.2, "rev-vdW-DF2": 0.15, "RPBE": 0.18}], "agreement": {"margin": 0.03, "all methods but RPBE": {"on_each_member's_sign": {"agree": 3, "disagree": 0}, "on_each_pair's_order": {"agree": 1, "disagree": 1, "too_close_to_tell": 1}}, "all methods": {"on_each_member's_sign": {"agree": 3, "disagree": 0}, "on_each_pair's_order": {"agree": 1, "disagree": 2}}, "rev-vdW-DF2 against r²SCAN+rVV10": {"on_each_member's_sign": {"agree": 3, "disagree": 0}, "on_each_pair's_order": {"agree": 1, "disagree": 1, "too_close_to_tell": 1}, "mean_difference": -0.0867, "mean_absolute_difference_as_percent_of_the_mean_size": 34.7, "mean_absolute_difference_in_changes_between_members_as_percent_of_their_mean_size": 110.0}, "RPBE against r²SCAN+rVV10": {"on_each_member's_sign": {"agree": 3, "disagree": 0}, "on_each_pair's_order": {"agree": 1, "disagree": 2}, "mean_difference": -0.0967, "mean_absolute_difference_as_percent_of_the_mean_size": 38.7, "mean_absolute_difference_in_changes_between_members_as_percent_of_their_mean_size": 230.0}}}, {"quantity": "the desorption energy of the lowest adsorbed product found, in eV", "methods_and_checks": ["Plane-wave PAW DFT on slabs in the DFT code, with no zero-point terms. A learned potential proposed the structures, r²SCAN+rVV10 converged them, and any other method is a single point on those. This sort of step hasn't been checked against measurements. In a related check of 14 measured bonds of H, O, Cl and I atoms to metals, r²SCAN+rVV10 overbound by a mean 12% (28% in the four with a halogen), where RPBE erred by 5%. RPBE has no dispersion term, so can put a state that dispersion binds, as it does a large adsorbed molecule, far too high. The methods' agreement is therefore also counted without it."], "members": [{"member": "F", "note": "Its own record lists a doubt.", "r²SCAN+rVV10": 5.07, "rev-vdW-DF2": 5.33, "RPBE": 4.36}, {"member": "Cl", "note": "Its own record lists a doubt. One of its adsorbed product's ligands still sits in a hollow of the terrace.", "r²SCAN+rVV10": 5.61, "rev-vdW-DF2": 5.83, "RPBE": 4.59}, {"member": "Br", "note": "Its own record lists a doubt. One of its adsorbed product's ligands still sits in a hollow of the terrace.", "r²SCAN+rVV10": 5.77, "rev-vdW-DF2": 5.99, "RPBE": 4.74}], "agreement": {"margin": 0.03, "all methods but RPBE": {"on_each_member's_sign": {"agree": 3, "disagree": 0}, "on_each_pair's_order": {"agree": 3, "disagree": 0}}, "all methods": {"on_each_member's_sign": {"agree": 3, "disagree": 0}, "on_each_pair's_order": {"agree": 3, "disagree": 0}}, "rev-vdW-DF2 against r²SCAN+rVV10": {"on_each_member's_sign": {"agree": 3, "disagree": 0}, "on_each_pair's_order": {"agree": 3, "disagree": 0}, "mean_difference": 0.233, "mean_absolute_difference_as_percent_of_the_mean_size": 4.3, "mean_absolute_difference_in_changes_between_members_as_percent_of_their_mean_size": 5.7}, "RPBE against r²SCAN+rVV10": {"on_each_member's_sign": {"agree": 3, "disagree": 0}, "on_each_pair's_order": {"agree": 3, "disagree": 0}, "mean_difference": -0.92, "mean_absolute_difference_as_percent_of_the_mean_size": 16.8, "mean_absolute_difference_in_changes_between_members_as_percent_of_their_mean_size": 45.7}}}, {"quantity": "the reaction energy, to the product in the gas, in eV", "methods_and_checks": ["Plane-wave PAW DFT on slabs in the DFT code, with no zero-point terms. A learned potential proposed the structures, r²SCAN+rVV10 converged them, and any other method is a single point on those. This sort of step hasn't been checked against measurements. In a related check of 14 measured bonds of H, O, Cl and I atoms to metals, r²SCAN+rVV10 overbound by a mean 12% (28% in the four with a halogen), where RPBE erred by 5%. RPBE has no dispersion term, so can put a state that dispersion binds, as it does a large adsorbed molecule, far too high. The methods' agreement is therefore also counted without it."], "members": [{"member": "F", "note": "Its own record lists a doubt.", "r²SCAN+rVV10": 5.36, "rev-vdW-DF2": 5.47, "RPBE": 4.41}, {"member": "Cl", "note": "Its own record lists a doubt. One of its adsorbed product's ligands still sits in a hollow of the terrace.", "r²SCAN+rVV10": 5.86, "rev-vdW-DF2": 6.03, "RPBE": 4.82}, {"member": "Br", "note": "Its own record lists a doubt. One of its adsorbed product's ligands still sits in a hollow of the terrace.", "r²SCAN+rVV10": 5.97, "rev-vdW-DF2": 6.14, "RPBE": 4.92}], "agreement": {"margin": 0.03, "all methods but RPBE": {"on_each_member's_sign": {"agree": 3, "disagree": 0}, "on_each_pair's_order": {"agree": 3, "disagree": 0}}, "all methods": {"on_each_member's_sign": {"agree": 3, "disagree": 0}, "on_each_pair's_order": {"agree": 3, "disagree": 0}}, "rev-vdW-DF2 against r²SCAN+rVV10": {"on_each_member's_sign": {"agree": 3, "disagree": 0}, "on_each_pair's_order": {"agree": 3, "disagree": 0}, "mean_difference": 0.15, "mean_absolute_difference_as_percent_of_the_mean_size": 2.6, "mean_absolute_difference_in_changes_between_members_as_percent_of_their_mean_size": 9.8}, "RPBE against r²SCAN+rVV10": {"on_each_member's_sign": {"agree": 3, "disagree": 0}, "on_each_pair's_order": {"agree": 3, "disagree": 0}, "mean_difference": -1.01, "mean_absolute_difference_as_percent_of_the_mean_size": 17.7, "mean_absolute_difference_in_changes_between_members_as_percent_of_their_mean_size": 16.4}}}]}